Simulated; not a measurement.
{"formula": "HfPtSn", "space_group": "F-43m", "property": "relaxed structure and ground state", "method": {"name": "RPBE", "program": "dft", "in_general": "The crystal is relaxed with density functional theory in a plane-wave PAW code, using RPBE, a GGA functional, with spin. DFT starts from a learned potential's guess (PET-MAD or PET-OMat) where that lies near the starting structure, and from the starting structure too where the guess goes far. A few collinear magnetic orders are tried wherever a moment survives, and the relaxation keeps the starting symmetry unless such an order lowers it. All this is at 0 K, for perfectly ordered crystals, without zero-point energy, spin–orbit coupling, a Hubbard U or long-range dispersion forces."}, "values": {"volume_Å3_per_atom": 22.13, "density_g_per_cm3": 12.31, "formation_energy_eV_per_atom": -0.937, "band_gap_eV": 0.87, "least_direct_gap_eV": 1.86, "magnetic_order": "none"}, "structure": {"cell": {"a": 6.428}, "sites": [["Hf", "4a", 0, 0, 0], ["Pt", "4c", 0.25, 0.25, 0.25], ["Sn", "4b", 0.5, 0.5, 0.5]], "relaxed_in": "RPBE", "starting_structure": "a calculated one from the Open Quantum Materials Database", "before_relaxation": {"space_group": "F-43m", "cell": {"a": 6.37}, "sites": [["Hf", "4a", 0, 0, 0], ["Pt", "4c", 0.25, 0.25, 0.25], ["Sn", "4b", 0.5, 0.5, 0.5]]}}, "notes_on_the_results": {"notes": ["Relaxed HfPtSn: space group F-43m, 3 atoms in the primitive cell, 22.13 Å³ per atom, 12.31 g/cm³", "Neighbours: Hf has 4 Pt at 2.78 Å and 6 Sn at 3.21 Å. Pt has 4 Hf at 2.78 Å and 4 Sn at 2.78 Å. Sn has 4 Pt at 2.78 Å and 6 Hf at 3.21 Å.", "Formation energy: −0.937 eV per atom, from hcp Hf (space group P6_3/mmc), fcc Pt (space group Fm-3m) and grey Sn (space group Fd-3m).", "Magnetism: no moments survive from a start with parallel spins.", "Band gap (RPBE): 0.87 eV, indirect, from Γ to X. The least direct gap is 1.86 eV, at X."]}, "run_times": {"this_calculation": ["The learned potential PET-MAD, first guess at the structure, which DFT may not use (3 atoms): 14 s on 4 vCPUs (AMD EPYC).", "RPBE single point, 2 runs (3 atoms): 4 s (8×8×8 k-mesh) and 5 s (5×5×5 k-mesh, spin-polarised) on 4 vCPUs (AMD EPYC).", "RPBE relaxation, 2 runs (3 atoms): 5 s (5×5×5 k-mesh, 4 steps) and 5 s (7×7×7 k-mesh, 3 steps) on 4 vCPUs (AMD EPYC).", "RPBE single point with band energies, 5 runs (3 atoms, 7×7×7 k-mesh): from 3 s (bands at 11 k-points) to 6 s (bands at 72 k-points) on 4 vCPUs (AMD EPYC), summing to 19 s.", "Together these used 3.5 vCPU-minutes."]}}